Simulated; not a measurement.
{"material": "Rh₂Si on 3C-SiC(110)", "family": "contacts to silicon carbide", "design": {"semiconductor": "3C-SiC", "face": "(110)", "contact": "Rh2Si"}, "name": "Rh₂Si on 3C-SiC(110)", "semiconductor": "3C-SiC", "semiconductor_face": "(110)", "contact": "Rh2Si", "contact_structure": "Co₂Si type", "contact_space_group": "Pnma", "spin": "none, so any magnetic order is left out", "terminating_element": null, "segregated_element": null, "method": "Periodic cells of alternating semiconductor and contact, each with two interfaces and its own orientation of the contact, which takes the strain. The learned potential PET-MAD chose each cell's endings and arrangement. Our DFT code then relaxed all but the semiconductor's middle in r²SCAN (PAW, 480 eV). A barrier joins r²SCAN's Fermi level to the bulk's HSE06 band edges through the electrostatic potential in that middle, with spin–orbit coupling in the valence edge. It and the interface energy are means of the cell's two interfaces. The interface energy is against the bulk semiconductor and the strained contact, whose strain energy is the learned potential's, at the chemical potentials given, which are in the middle of any range that is left free, and against the pure element for any added atoms. That with no reservoir has each cell at the potentials that favour it least, of those that the two crystals allow. A relaxation has settled once its forces are under 0.12 eV/Å and the next step promises under 0.03 eV, or once they are under 0.35 eV/Å and two steps have gained under 0.03 eV.", "check_against_measurements": {"summary": "This method failed its comparison with measurements on such contacts. Against 8 published barriers of cleanly laid or reacted contacts on bare 6H-SiC, it was 0.39 eV off (root mean square), and 0.18 eV too high on average. Seven more, on oxygen-covered 3C-SiC, were 0.71 eV too low. Over all 15, the difference between two contacts was 0.51 eV off, which is worse than the 0.41 eV of predicting none, and had the right sign in only 12 of 23 pairs that differ by 0.2 eV or more. Most compounds, and interface energies, are unchecked. The calculated gaps are 0.11 to 0.14 eV under the measured ones in Hara's thesis (Kyoto University). So these values are this method's, and aren't known to be a real contact's.", "properties": {}}, "notes": ["every interface is clean and at 0 K; the search lets the outer 3 to 4 Å of each crystal mix, which for a reactive metal can take up most or all of the contact, as that may be only 11 Å thick", "the search is short and can miss the lowest arrangement, and the barriers have no image lowering or band bending", "the k-mesh is shifted to leave out the zone's centre, so states at a band's very edge aren't sampled; a negative barrier means that the Fermi level lies in the band, and its size is rough", "VASP supplied the band edges' small steps from the k-mesh to the true extrema, and the spin–orbit shift"], "caution": "Some of these results are doubtful; see the notes after them.", "electron_barrier_eV": 0.8, "hole_barrier_eV": 1.42, "hse06_band_gap_eV": 2.22, "interface_energy_J_per_m2": 1.64, "interface_energy_with_no_reservoir_J_per_m2": 2.03, "values_are": "means over the cells", "cells_without_a_result": 0, "barrier_standard_error_eV": 0.19, "barrier_standard_error_is": "from the 0.27 eV by which such a contact's cells usually scatter", "chemical_potentials_against_the_elements_eV": {"Si": -0.36, "C": -0.36, "Rh": -0.94}, "cells": [{"contact_face": "(010)", "contact_strains_percent": [2.4, -2.3], "area_angstrom2": 40.2, "formula": "C42Rh29Si64", "electron_barrier_eV": 0.74, "hole_barrier_eV": 1.48, "interface_energy_J_per_m2": 1.61, "rough_electron_barriers_at_the_semiconductors_upper_and_lower_faces_from_the_field_in_its_middle_eV": [0.44, 1.05], "k_mesh": [6, 4, 1], "largest_force_eV_per_angstrom": 0.116, "relaxation_settled": true, "thickest_mixed_layer_angstrom": 2.0, "contact_atoms": 45, "contact_atoms_over_3.6_angstrom_from_the_semiconductors": 24, "structure_from_the_learned_potential": {"lattice_angstrom": [[3.079, 4.354, 0.0], [-6.157, 4.354, 0.0], [-0.936, 2.375, 39.181]], "species": ["Si", "Si", "Rh", "Rh", "Rh", "Rh", "Si", "Si", "Si", "Rh", "Si", "C", "Si", "C", "C", "Si", "Si", "C", "C", "Si", "Si", "C", "Si", "C", "Si", "C", "Si", "C", "C", "Si", "C", "Si", "Si", "C", "Si", "C", "Si", "C", "Si", "C", "Si", "C", "Si", "C", "Si", "C", "Si", "C", "Si", "C", "Si", "C", "Si", "C", "Si", "C", "Si", "C", "Si", "C", "Si", "C", "Si", "C", "Si", "C", "Si", "C", "Si", "C", "Si", "C", "Si", "C", "Si", "C", "Si", "C", "Si", "C", "Si", "C", "Si", "C", "Si", "C", "C", "Si", "C", "Si", "C", "Si", "Si", "C", "Si", "Si", "Si", "Si", "Rh", "Rh", "Rh", "Rh", "Si", "Si", "Si", "Rh", "Rh", "Rh", "Si", "Rh", "Si", "Rh", "Rh", "Si", "Rh", "Si", "Rh", "Si", "Rh", "Si", "Rh", "Rh", "Rh", "Rh", "Rh", "Si", "Rh", "Si", "Rh", "Si", "Rh", "Si", "Rh", "Rh", "Rh"], "cartesian_positions_angstrom": [[0.054, 2.512, -15.396], [-0.12, 5.624, -15.264], [-2.087, 3.341, -15.086], [1.816, 3.942, -15.067], [-2.393, 6.176, -14.89], [-4.833, 5.588, -13.823], [-1.263, 1.462, -13.621], [-2.798, 7.962, -13.354], [-2.911, 4.328, -13.12], [-0.592, 4.771, -13.102], [1.467, 2.198, -11.653], [-3.035, 7.481, -11.581], [-1.431, 6.413, -11.536], [-3.085, 3.295, -11.522], [-0.006, 3.349, -11.523], [-1.515, 2.279, -11.461], [-3.069, 8.676, -10.08], [-4.645, 5.446, -10.069], [-1.521, 1.082, -10.013], [-3.095, 4.381, -10.0], [0.009, 4.364, -9.997], [-1.533, 5.43, -9.947], [1.529, 2.173, -8.501], [-3.084, 7.618, -8.499], [-1.528, 2.181, -8.468], [-3.079, 3.27, -8.467], [-1.541, 6.539, -8.453], [0.006, 3.269, -8.453], [-4.618, 5.44, -6.946], [-0.004, -0.002, -6.949], [-1.539, 1.091, -6.929], [-3.076, 4.356, -6.929], [0.001, 4.356, -6.924], [-1.539, 5.446, -6.915], [-1.54, 6.534, -5.385], [-3.078, 3.267, -5.387], [-4.619, 6.528, -5.398], [-3.08, 7.621, -5.397], [-1.538, 2.177, -5.389], [0.001, 3.265, -5.385], [-3.079, 4.354, -3.848], [-1.539, 5.442, -3.848], [-6.157, 4.354, -3.848], [-4.618, 5.442, -3.848], [0.0, 4.354, -3.848], [-1.539, 1.088, -3.848], [-1.539, 6.531, -2.309], [-3.079, 3.265, -2.309], [-4.618, 6.531, -2.309], [-3.079, 7.619, -2.309], [-1.539, 2.177, -2.309], [0.0, 3.265, -2.309], [-3.079, 4.354, -0.77], [-1.539, 5.442, -0.77], [-6.157, 4.354, -0.77], [-4.618, 5.442, -0.77], [0.0, 4.354, -0.77], [-1.539, 1.088, -0.77], [-1.539, 6.531, 0.77], [-3.079, 3.265, 0.77], [-4.618, 6.531, 0.77], [-3.079, 7.619, 0.77], [-1.539, 2.177, 0.77], [0.0, 3.265, 0.77], [-3.079, 4.354, 2.309], [-1.539, 5.442, 2.309], [-6.157, 4.354, 2.309], [-4.618, 5.442, 2.309], [0.0, 4.354, 2.309], [-1.539, 1.088, 2.309], [-1.539, 6.531, 3.848], [-3.079, 3.265, 3.848], [-4.618, 6.531, 3.848], [-3.079, 7.619, 3.848], [-1.539, 2.177, 3.848], [0.0, 3.265, 3.848], [-3.079, 4.36, 5.391], [-1.532, 5.442, 5.397], [-6.164, 4.347, 5.375], [-4.628, 5.435, 5.408], [0.008, 4.358, 5.388], [-1.536, 1.093, 5.379], [-1.532, 2.206, 6.894], [-3.092, 7.571, 6.893], [-1.528, 6.535, 6.936], [-3.073, 3.275, 6.935], [0.01, 3.271, 6.945], [1.522, 2.151, 6.968], [-1.51, 1.095, 8.368], [-3.1, 8.656, 8.374], [-1.54, 5.464, 8.459], [0.018, 4.378, 8.476], [-3.062, 4.343, 8.493], [-4.649, 5.365, 8.5], [-1.412, 1.941, 10.019], [-1.273, 6.02, 10.258], [-4.871, 5.85, 10.331], [-3.644, 7.872, 10.492], [0.085, 3.636, 10.713], [-2.913, 3.485, 10.73], [-3.084, 6.038, 11.892], [-0.446, 0.968, 11.901], [-4.732, 3.693, 12.236], [-1.249, 4.6, 12.418], [-2.444, 2.171, 12.715], [0.67, 4.328, 13.906], [-1.327, 6.508, 14.095], [-4.758, 4.995, 14.146], [-3.706, 7.048, 14.21], [-2.105, 3.826, 14.39], [-0.726, 1.653, 14.363], [2.673, 4.134, 16.103], [0.503, 2.453, 16.165], [-0.77, 4.535, 16.221], [-2.968, 5.724, 16.21], [-4.116, 3.637, 16.156], [-2.335, 1.903, 16.197], [-3.666, 7.012, 18.145], [-2.099, 3.882, 18.149], [-0.848, 1.755, 18.139], [0.702, 4.304, 18.16], [-4.863, 4.939, 18.12], [-1.219, 6.545, 18.149], [2.662, 4.106, 20.119], [0.464, 2.389, 20.086], [-0.768, 4.52, 20.12], [-2.976, 5.704, 20.081], [-4.12, 3.668, 20.075], [-2.3, 1.938, 20.121], [-3.631, 7.015, 22.073], [-2.1, 3.877, 22.036], [-0.853, 1.698, 22.082], [0.74, 4.188, 22.183], [-4.869, 5.019, 22.065], [-1.247, 6.573, 22.026]]}, "structure_relaxed_in_r2scan": {"lattice_angstrom": [[3.079, 4.354, 0.0], [-6.157, 4.354, 0.0], [-0.94, 2.358, 39.195]], "species": ["Si", "Si", "Rh", "Rh", "Rh", "Rh", "Si", "Si", "Si", "Rh", "Si", "C", "Si", "C", "C", "Si", "Si", "C", "C", "Si", "Si", "C", "Si", "C", "Si", "C", "Si", "C", "C", "Si", "C", "Si", "Si", "C", "Si", "C", "Si", "C", "Si", "C", "Si", "C", "Si", "C", "Si", "C", "Si", "C", "Si", "C", "Si", "C", "Si", "C", "Si", "C", "Si", "C", "Si", "C", "Si", "C", "Si", "C", "Si", "C", "Si", "C", "Si", "C", "Si", "C", "Si", "C", "Si", "C", "Si", "C", "Si", "C", "Si", "C", "Si", "C", "Si", "C", "C", "Si", "C", "Si", "C", "Si", "Si", "C", "Si", "Si", "Si", "Si", "Rh", "Rh", "Rh", "Rh", "Si", "Si", "Si", "Rh", "Rh", "Rh", "Si", "Rh", "Si", "Rh", "Rh", "Si", "Rh", "Si", "Rh", "Si", "Rh", "Si", "Rh", "Rh", "Rh", "Rh", "Rh", "Si", "Rh", "Si", "Rh", "Si", "Rh", "Si", "Rh", "Rh", "Rh"], "cartesian_positions_angstrom": [[0.042, 2.537, -15.376], [-0.119, 5.666, -15.251], [-2.109, 3.398, -15.088], [1.795, 3.963, -15.085], [-2.381, 6.252, -14.944], [-4.803, 5.589, -13.835], [-1.256, 1.465, -13.622], [-2.824, 7.976, -13.351], [-2.906, 4.345, -13.076], [-0.589, 4.78, -13.114], [1.472, 2.185, -11.649], [-3.036, 7.478, -11.585], [-1.443, 6.403, -11.518], [-3.089, 3.281, -11.514], [-0.003, 3.344, -11.512], [-1.515, 2.269, -11.461], [-3.064, 8.674, -10.066], [-4.642, 5.441, -10.066], [-1.519, 1.075, -10.014], [-3.095, 4.372, -9.989], [0.013, 4.363, -9.985], [-1.533, 5.422, -9.939], [1.53, 2.172, -8.499], [-3.084, 7.613, -8.495], [-1.526, 2.178, -8.466], [-3.079, 3.262, -8.463], [-1.543, 6.533, -8.446], [0.008, 3.266, -8.449], [-4.617, 5.436, -6.947], [-0.003, -0.004, -6.946], [-1.539, 1.089, -6.927], [-3.076, 4.352, -6.926], [0.002, 4.354, -6.921], [-1.539, 5.441, -6.912], [-1.54, 6.532, -5.385], [-3.079, 3.264, -5.384], [-4.618, 6.527, -5.399], [-3.08, 7.62, -5.394], [-1.537, 2.178, -5.389], [0.002, 3.264, -5.382], [-3.079, 4.354, -3.848], [-1.539, 5.442, -3.848], [-6.157, 4.354, -3.848], [-4.618, 5.442, -3.848], [0.0, 4.354, -3.848], [-1.539, 1.088, -3.848], [-1.539, 6.531, -2.309], [-3.079, 3.265, -2.309], [-4.618, 6.531, -2.309], [-3.079, 7.619, -2.309], [-1.539, 2.177, -2.309], [0.0, 3.265, -2.309], [-3.079, 4.354, -0.77], [-1.539, 5.442, -0.77], [-6.157, 4.354, -0.77], [-4.618, 5.442, -0.77], [0.0, 4.354, -0.77], [-1.539, 1.088, -0.77], [-1.539, 6.531, 0.77], [-3.079, 3.265, 0.77], [-4.618, 6.531, 0.77], [-3.079, 7.619, 0.77], [-1.539, 2.177, 0.77], [0.0, 3.265, 0.77], [-3.079, 4.354, 2.309], [-1.539, 5.442, 2.309], [-6.157, 4.354, 2.309], [-4.618, 5.442, 2.309], [0.0, 4.354, 2.309], [-1.539, 1.088, 2.309], [-1.539, 6.531, 3.848], [-3.079, 3.265, 3.848], [-4.618, 6.531, 3.848], [-3.079, 7.619, 3.848], [-1.539, 2.177, 3.848], [0.0, 3.265, 3.848], [-3.079, 4.356, 5.393], [-1.534, 5.438, 5.394], [-6.164, 4.347, 5.371], [-4.627, 5.432, 5.403], [0.008, 4.357, 5.39], [-1.536, 1.092, 5.377], [-1.53, 2.202, 6.894], [-3.089, 7.57, 6.882], [-1.531, 6.532, 6.928], [-3.075, 3.264, 6.933], [0.011, 3.269, 6.944], [1.524, 2.155, 6.956], [-1.504, 1.088, 8.365], [-3.092, 8.659, 8.358], [-1.542, 5.452, 8.452], [0.021, 4.372, 8.484], [-3.066, 4.329, 8.495], [-4.639, 5.368, 8.488], [-1.423, 1.93, 10.013], [-1.297, 6.038, 10.239], [-4.873, 5.875, 10.3], [-3.622, 7.898, 10.488], [0.1, 3.634, 10.713], [-2.891, 3.495, 10.737], [-3.131, 6.058, 11.893], [-0.414, 0.986, 11.915], [-4.71, 3.712, 12.235], [-1.253, 4.594, 12.401], [-2.438, 2.14, 12.716], [0.684, 4.318, 13.893], [-1.333, 6.506, 14.065], [-4.75, 5.002, 14.168], [-3.703, 7.048, 14.253], [-2.105, 3.833, 14.385], [-0.738, 1.634, 14.384], [2.664, 4.14, 16.119], [0.493, 2.463, 16.166], [-0.781, 4.55, 16.223], [-2.954, 5.751, 16.239], [-4.119, 3.65, 16.17], [-2.347, 1.927, 16.203], [-3.68, 7.027, 18.165], [-2.102, 3.902, 18.166], [-0.85, 1.76, 18.144], [0.683, 4.317, 18.17], [-4.86, 4.938, 18.135], [-1.202, 6.542, 18.16], [2.641, 4.128, 20.134], [0.464, 2.394, 20.113], [-0.774, 4.526, 20.145], [-2.958, 5.727, 20.091], [-4.115, 3.674, 20.078], [-2.301, 1.962, 20.131], [-3.654, 7.02, 22.053], [-2.123, 3.894, 22.068], [-0.837, 1.702, 22.107], [0.713, 4.218, 22.171], [-4.834, 4.991, 22.058], [-1.245, 6.575, 22.056]]}}, {"contact_face": "(001)", "contact_strains_percent": [-2.3, -3.9], "area_angstrom2": 40.2, "formula": "C41Rh29Si59", "electron_barrier_eV": 0.86, "hole_barrier_eV": 1.37, "interface_energy_J_per_m2": 1.67, "k_mesh": [6, 4, 1], "largest_force_eV_per_angstrom": 0.066, "relaxation_settled": true, "thickest_mixed_layer_angstrom": 0.0, "contact_atoms": 45, "contact_atoms_over_3.6_angstrom_from_the_semiconductors": 30, "structure_from_the_learned_potential": {"lattice_angstrom": [[3.079, 4.354, 0.0], [-6.157, 4.354, 0.0], [0.464, -2.092, 36.964]], "species": ["Rh", "Rh", "Si", "Si", "Rh", "Rh", "Rh", "Si", "Rh", "Si", "Rh", "Si", "Si", "C", "C", "Si", "Si", "C", "Si", "Si", "C", "C", "C", "Si", "Si", "C", "Si", "C", "Si", "C", "C", "C", "Si", "Si", "Si", "C", "Si", "C", "Si", "C", "Si", "C", "Si", "C", "Si", "C", "Si", "C", "Si", "C", "Si", "C", "Si", "C", "Si", "C", "Si", "C", "Si", "C", "Si", "C", "Si", "C", "Si", "C", "Si", "C", "Si", "C", "Si", "C", "Si", "C", "Si", "C", "Si", "C", "Si", "C", "Si", "C", "Si", "C", "Si", "C", "Si", "C", "C", "C", "Si", "Si", "C", "Si", "Si", "Si", "Si", "Rh", "Rh", "Rh", "Rh", "Si", "Si", "Rh", "Rh", "Rh", "Rh", "Si", "Si", "Rh", "Rh", "Rh", "Rh", "Si", "Si", "Rh", "Rh", "Rh", "Rh", "Si", "Si", "Rh", "Rh", "Rh", "Rh", "Si", "Si", "Rh", "Rh"], "cartesian_positions_angstrom": [[-3.909, 5.097, -15.668], [-1.134, 3.33, -15.502], [-0.078, 1.141, -15.092], [-3.369, 2.893, -14.978], [1.444, 3.166, -14.722], [-1.641, 5.695, -13.847], [-1.876, 1.322, -13.665], [-3.949, 5.609, -13.416], [-5.622, 3.945, -13.384], [-0.285, 3.908, -13.214], [-3.085, 3.47, -12.417], [-1.635, 6.464, -11.596], [-1.476, 2.057, -11.53], [-0.016, 3.207, -11.487], [-3.077, 7.63, -11.47], [1.545, 2.248, -11.436], [-3.082, 4.345, -10.129], [-1.528, 5.431, -10.029], [-0.011, 4.341, -10.006], [-6.142, 4.364, -9.986], [1.528, 5.408, -9.971], [-4.617, 5.449, -9.97], [-3.079, 3.27, -8.525], [-1.54, 6.534, -8.493], [-1.545, 2.18, -8.467], [-0.004, 3.26, -8.461], [1.546, 2.18, -8.444], [-3.075, 7.621, -8.453], [-3.078, 4.354, -6.959], [-1.537, 5.445, -6.944], [-1.543, 1.09, -6.926], [-4.618, 5.44, -6.918], [-0.001, 4.353, -6.927], [0.0, 0.002, -6.92], [-1.539, 6.53, -5.396], [-3.078, 3.268, -5.404], [-4.617, 6.53, -5.383], [-3.079, 7.618, -5.385], [-1.541, 2.178, -5.388], [-0.001, 3.265, -5.386], [-3.079, 4.354, -3.848], [-1.539, 5.442, -3.848], [-6.157, 4.354, -3.848], [-4.618, 5.442, -3.848], [0.0, 4.354, -3.848], [-1.539, 1.088, -3.848], [-1.539, 6.531, -2.309], [-3.079, 3.265, -2.309], [-4.618, 6.531, -2.309], [-3.079, 7.619, -2.309], [-1.539, 2.177, -2.309], [0.0, 3.265, -2.309], [-3.079, 4.354, -0.77], [-1.539, 5.442, -0.77], [-6.157, 4.354, -0.77], [-4.618, 5.442, -0.77], [0.0, 4.354, -0.77], [-1.539, 1.088, -0.77], [-1.539, 6.531, 0.77], [-3.079, 3.265, 0.77], [-4.618, 6.531, 0.77], [-3.079, 7.619, 0.77], [-1.539, 2.177, 0.77], [0.0, 3.265, 0.77], [-3.079, 4.354, 2.309], [-1.539, 5.442, 2.309], [-6.157, 4.354, 2.309], [-4.618, 5.442, 2.309], [0.0, 4.354, 2.309], [-1.539, 1.088, 2.309], [-1.539, 6.531, 3.848], [-3.079, 3.265, 3.848], [-4.618, 6.531, 3.848], [-3.079, 7.619, 3.848], [-1.539, 2.177, 3.848], [0.0, 3.265, 3.848], [-3.077, 4.358, 5.393], [-1.54, 5.451, 5.407], [-6.154, 4.348, 5.404], [-4.618, 5.44, 5.381], [-0.004, 4.358, 5.382], [-1.538, 1.08, 5.374], [-1.534, 2.171, 6.9], [-0.008, 3.257, 6.9], [1.534, 2.183, 6.918], [-3.064, 3.25, 6.928], [-1.538, 6.538, 6.973], [-3.084, 7.616, 6.965], [-4.603, 5.396, 8.369], [1.519, 5.421, 8.396], [-0.012, 4.33, 8.442], [-3.059, 4.348, 8.456], [-1.529, 5.447, 8.511], [3.072, 4.34, 8.543], [-1.58, 2.005, 9.996], [-4.407, 6.053, 10.103], [-1.516, 6.201, 10.304], [0.179, 3.326, 10.52], [-3.229, 3.752, 10.726], [-3.091, 7.896, 10.799], [0.435, 5.552, 11.888], [-1.337, 3.205, 12.376], [-4.599, 4.977, 12.404], [-2.213, 5.565, 12.608], [1.169, 3.065, 12.954], [-0.466, 0.95, 13.572], [-3.534, 3.132, 13.61], [0.323, 5.33, 14.415], [-2.779, 7.478, 14.232], [-1.019, 3.42, 14.682], [-4.142, 5.532, 14.725], [1.554, 3.743, 15.697], [-1.579, 5.965, 15.674], [0.142, 1.815, 16.029], [-2.923, 3.987, 16.037], [-2.141, 1.842, 16.722], [-5.22, 4.02, 16.755], [-0.602, 4.02, 17.448], [-3.677, 6.198, 17.484], [1.7, 3.987, 18.181], [-1.399, 6.181, 18.166], [-0.017, 1.59, 18.522], [-3.079, 3.77, 18.516], [0.464, 5.547, 19.47], [-2.561, 7.755, 19.542], [-1.208, 3.16, 19.865], [-4.269, 5.373, 19.825], [1.062, 3.176, 20.596], [-1.975, 5.239, 20.692]]}, "structure_relaxed_in_r2scan": {"lattice_angstrom": [[3.079, 4.354, 0.0], [-6.157, 4.354, 0.0], [0.485, -2.108, 36.98]], "species": ["Rh", "Rh", "Si", "Si", "Rh", "Rh", "Rh", "Si", "Rh", "Si", "Rh", "Si", "Si", "C", "C", "Si", "Si", "C", "Si", "Si", "C", "C", "C", "Si", "Si", "C", "Si", "C", "Si", "C", "C", "C", "Si", "Si", "Si", "C", "Si", "C", "Si", "C", "Si", "C", "Si", "C", "Si", "C", "Si", "C", "Si", "C", "Si", "C", "Si", "C", "Si", "C", "Si", "C", "Si", "C", "Si", "C", "Si", "C", "Si", "C", "Si", "C", "Si", "C", "Si", "C", "Si", "C", "Si", "C", "Si", "C", "Si", "C", "Si", "C", "Si", "C", "Si", "C", "Si", "C", "C", "C", "Si", "Si", "C", "Si", "Si", "Si", "Si", "Rh", "Rh", "Rh", "Rh", "Si", "Si", "Rh", "Rh", "Rh", "Rh", "Si", "Si", "Rh", "Rh", "Rh", "Rh", "Si", "Si", "Rh", "Rh", "Rh", "Rh", "Si", "Si", "Rh", "Rh", "Rh", "Rh", "Si", "Si", "Rh", "Rh"], "cartesian_positions_angstrom": [[-3.972, 5.146, -15.652], [-1.087, 3.276, -15.542], [-0.137, 1.072, -15.113], [-3.337, 2.97, -14.929], [1.472, 3.218, -14.701], [-1.615, 5.673, -13.933], [-1.873, 1.368, -13.644], [-3.905, 5.658, -13.426], [-5.576, 3.983, -13.368], [-0.247, 3.927, -13.201], [-3.09, 3.484, -12.401], [-1.634, 6.455, -11.61], [-1.499, 2.096, -11.49], [-0.018, 3.209, -11.478], [-3.087, 7.619, -11.483], [1.533, 2.236, -11.425], [-3.076, 4.334, -10.114], [-1.528, 5.434, -10.028], [-0.014, 4.342, -9.989], [-6.149, 4.364, -9.99], [1.525, 5.41, -9.967], [-4.621, 5.439, -9.969], [-3.078, 3.269, -8.509], [-1.536, 6.534, -8.49], [-1.549, 2.177, -8.455], [-0.006, 3.257, -8.453], [1.54, 2.176, -8.444], [-3.078, 7.615, -8.458], [-3.078, 4.354, -6.953], [-1.539, 5.444, -6.942], [-1.543, 1.085, -6.921], [-4.618, 5.439, -6.917], [-0.004, 4.352, -6.923], [0.0, -0.001, -6.922], [-1.54, 6.53, -5.396], [-3.079, 3.267, -5.399], [-4.617, 6.53, -5.384], [-3.079, 7.618, -5.385], [-1.541, 2.177, -5.387], [-0.001, 3.264, -5.384], [-3.079, 4.354, -3.848], [-1.539, 5.442, -3.848], [-6.157, 4.354, -3.848], [-4.618, 5.442, -3.848], [0.0, 4.354, -3.848], [-1.539, 1.088, -3.848], [-1.539, 6.531, -2.309], [-3.079, 3.265, -2.309], [-4.618, 6.531, -2.309], [-3.079, 7.619, -2.309], [-1.539, 2.177, -2.309], [0.0, 3.265, -2.309], [-3.079, 4.354, -0.77], [-1.539, 5.442, -0.77], [-6.157, 4.354, -0.77], [-4.618, 5.442, -0.77], [0.0, 4.354, -0.77], [-1.539, 1.088, -0.77], [-1.539, 6.531, 0.77], [-3.079, 3.265, 0.77], [-4.618, 6.531, 0.77], [-3.079, 7.619, 0.77], [-1.539, 2.177, 0.77], [0.0, 3.265, 0.77], [-3.079, 4.354, 2.309], [-1.539, 5.442, 2.309], [-6.157, 4.354, 2.309], [-4.618, 5.442, 2.309], [0.0, 4.354, 2.309], [-1.539, 1.088, 2.309], [-1.539, 6.531, 3.848], [-3.079, 3.265, 3.848], [-4.618, 6.531, 3.848], [-3.079, 7.619, 3.848], [-1.539, 2.177, 3.848], [0.0, 3.265, 3.848], [-3.08, 4.355, 5.396], [-1.544, 5.447, 5.404], [-6.155, 4.352, 5.401], [-4.618, 5.44, 5.379], [-0.006, 4.358, 5.377], [-1.541, 1.078, 5.371], [-1.539, 2.17, 6.891], [-0.012, 3.255, 6.89], [1.533, 2.185, 6.906], [-3.071, 3.246, 6.935], [-1.545, 6.536, 6.962], [-3.086, 7.616, 6.962], [-4.609, 5.403, 8.368], [1.517, 5.419, 8.394], [-0.021, 4.331, 8.423], [-3.074, 4.34, 8.468], [-1.544, 5.438, 8.503], [3.073, 4.344, 8.533], [-1.545, 1.994, 9.991], [-4.466, 6.117, 10.077], [-1.554, 6.229, 10.267], [0.158, 3.396, 10.515], [-3.248, 3.74, 10.745], [-3.077, 7.939, 10.8], [0.472, 5.599, 11.92], [-1.317, 3.231, 12.378], [-4.588, 5.036, 12.394], [-2.194, 5.541, 12.602], [1.155, 3.064, 12.938], [-0.468, 0.946, 13.571], [-3.539, 3.151, 13.606], [0.336, 5.362, 14.457], [-2.771, 7.482, 14.244], [-0.994, 3.425, 14.685], [-4.134, 5.553, 14.721], [1.575, 3.776, 15.715], [-1.567, 5.977, 15.694], [0.165, 1.844, 16.051], [-2.895, 4.01, 16.036], [-2.128, 1.878, 16.746], [-5.184, 4.04, 16.763], [-0.579, 4.051, 17.477], [-3.666, 6.219, 17.482], [1.711, 4.006, 18.199], [-1.373, 6.205, 18.18], [-0.001, 1.603, 18.527], [-3.067, 3.804, 18.537], [0.495, 5.574, 19.517], [-2.557, 7.762, 19.538], [-1.206, 3.155, 19.882], [-4.266, 5.387, 19.859], [1.054, 3.19, 20.63], [-1.954, 5.238, 20.711]]}}], "notes_on_the_results": {"notes": ["in 1 of its 2 cells the two crystals have mixed, so the interface isn't abrupt: the barrier there is that of the mixed layer found, and not of the contact's own crystal and face, and the interface energy includes the heat of that reaction, as far as this thin cell and short search let it go", "the search could add or remove atoms at the chemical potentials given, as if from a reservoir, and the interface energy includes what that gained; had the two crystals been their only source, with pure elements left over, the same cells would give 2.03 J/m², or less if those elements reacted in turn"]}, "run_times": ["structure search with the learned potential PET-MAD, 2 runs (129 to 135 atoms): 766 to 1,081 s each on 16 vCPUs (AMD EPYC).", "r²SCAN relaxation in our DFT code, 2 runs (129 to 135 atoms): 156 to 181 s each on 16 vCPUs (AMD EPYC).", "r²SCAN single point in our DFT code (135 atoms): 508 s on 16 vCPUs (AMD EPYC).", "r²SCAN single point in our DFT code (129 atoms): 147 s on 16 vCPUs (AMD EPYC)."]}